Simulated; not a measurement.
{"material": "amorphous SiO₂/largely crystalline HfO₂ with an oxide layer of 75% Ge and 25% Ta", "family": "dipole layers between amorphous silica and largely crystalline hafnia", "design": {"dopant": "Ta", "codopant": "Ge", "share": 75}, "added_cations_1e14_per_cm2": {"Ge": 5.44, "Ta": 1.81}, "method": "Learned potentials made this structure. NEP89 quenched the two films, and PET-MAD relaxed them, and then, with every mass set to 25 u, melted the middle of the stack at 5000 K, held it at 3200 K for 4.5 ps, cooled it to 1400 K in 9 ps and then to 100 K, and relaxed it. r²SCAN at 500 eV (PAW, Γ point, dipole correction) then relaxed it for up to 12 steps, towards 0.12 eV/Å. Atoms tagged 0 stayed where the potentials put them, and those tagged 2 moved as one body. The undoped stacks' and crystalline oxides' values were calculated beforehand in the DFT code, with the same PAW files. A threshold shift is the vacuum step of a blank, which is the same stack with a layer of HfO₂, less this stack's.", "check_against_measurements": "This method missed its check: for six elements, differences between mean shifts were 0.32 V off, where 0.25 was allowed and predicting no change gives 0.44. That supports a large change's direction, and not its size. The other quantities are unchecked. No measured shift was compared for Ge.", "limits": "There is no silicon channel, gate metal or fixed charge, and the layer was put at the interface by hand. The potentials have no explicit long-range electrostatics. PET-MAD's energies favour large dipoles more than r²SCAN's do, so it probably exaggerates differences between layers. The slab's free faces can set its gap. The melt's height is fixed by an assumed volume for each oxide, which the added thickness mostly repeats.", "note": "This is one small glass. Its step scatters from glass to glass by 0.6 to 1.2 V, depending on the layer, so only the mean of many is a prediction. A state's shares are as the DFT code divides it among the atoms, and another division would give other shares.", "zero_of_the_shifts": "The blank only adds HfO₂ to HfO₂, which should shift nothing, yet its vacuum step lies 0.26 ± 0.05 V from that of the stack with no layer, for an unknown cause. So the zero of these shifts is unsure by about that much, and those from the blank were mostly more negative than the measured ones. This layer's mean shift is negative from the blank and positive from the stack with no layer, so the calculation doesn't show which way it moves a threshold.", "threshold_shift_of_all_cells_V": {"mean": -0.209, "standard_error": 0.072, "cells": 126, "mean_from_the_stack_with_no_layer": 0.06}, "r2SCAN": {"vacuum_step_hafnia_less_silica_eV": -1.531, "slab_gap_eV": 4.109, "highest_filled_state_shares": {"Si": 0.0, "O": 0.95, "Hf": 0.05, "Ge": 0.0, "Ta": 0.0}, "lowest_empty_state_shares": {"Si": 0.01, "O": 0.41, "Hf": 0.09, "Ge": 0.11, "Ta": 0.38}, "threshold_shift_V": 0.004, "largest_force_left_eV_per_angstrom": 0.687, "dopants": {"Ge": {"effective_coordination_number": 3.98, "oxygen_bond_angstrom": 1.748, "share_of_its_oxygens_on_Si": 0.33, "share_of_its_oxygens_on_Hf": 0.38}, "Ta": {"effective_coordination_number": 5.78, "oxygen_bond_angstrom": 1.969, "share_of_its_oxygens_on_Si": 0.17, "share_of_its_oxygens_on_Hf": 0.58}}, "Si_O_Si_bridges": 41, "oxygens_on_one_Si": 14, "O_O_bonds": 0}, "structure_from_the_learned_potentials": {"cell_angstrom": [10.5, 10.5, 29.0], "elements": "Si Si O O Si O Si O Si Si O O O O O O Si O O Si O O Si O O O O O Si O O O O Si O O Si Si O O Si O Si Si O O Si Si O O O O O O Si O O O O O O O Si O O Si O Si Si O O Si O O O Hf Hf O Hf Hf O Hf Hf O O O O O O Hf O O O O O O O O O Hf Hf O O O Hf Hf O O O Hf O O O O Hf O Hf O O Hf Hf O Hf Hf Hf Hf O O O O O Hf O Hf O O O O O Hf O O O Hf Ge O Ge O O O Ta Ge O O Ge O O O Ge O O O O O O Ge O O Ta", "tags": "1010111100011110001000011011000000011001111000111010100111000110000100011122122211121221221112212221211211121222212111221211212111222211212111221111111111111111111111111", "positions_angstrom": [[10.455, 3.784, 11.868], [3.743, 7.962, 6.117], [0.71, 7.424, 13.081], [6.683, 7.696, 8.012], [9.945, 6.779, 12.319], [1.214, 7.837, 9.437], [8.335, 9.774, 12.897], [2.73, 5.634, 9.202], [7.82, 4.75, 7.17], [2.595, 2.684, 7.447], [5.491, 1.182, 6.284], [6.298, 2.509, 16.73], [7.109, 4.524, 14.017], [6.236, 2.861, 11.876], [5.889, 9.63, 10.256], [7.615, 5.301, 8.689], [2.109, 6.927, 8.427], [10.08, 1.79, 8.283], [6.299, 6.969, 10.414], [6.416, 6.373, 8.897], [4.412, 10.348, 8.246], [3.906, 3.559, 7.766], [4.159, 0.345, 6.709], [8.325, 0.582, 11.822], [8.311, 9.827, 14.486], [9.396, 4.462, 7.007], [3.548, 2.985, 12.239], [5.21, 7.642, 14.931], [6.806, 7.455, 6.4], [1.114, 6.364, 7.295], [6.284, 1.548, 8.78], [2.072, 2.208, 8.883], [2.573, 7.153, 5.265], [4.028, 4.717, 8.887], [5.128, 5.672, 8.234], [0.2, 3.492, 10.28], [10.126, 8.242, 9.553], [6.64, 1.864, 7.214], [7.368, 5.939, 6.145], [10.428, 5.363, 11.822], [1.206, 7.787, 14.574], [7.714, 6.086, 16.257], [9.812, 0.103, 11.235], [9.496, 8.738, 6.472], [3.752, 9.564, 5.817], [1.523, 3.654, 6.773], [6.789, 1.336, 15.678], [0.582, 2.123, 9.529], [4.636, 4.045, 10.208], [0.493, 5.216, 5.077], [7.266, 8.705, 12.296], [6.892, 3.44, 6.937], [0.456, 8.968, 15.38], [9.544, 8.254, 8.034], [1.056, 6.641, 5.703], [9.521, 7.436, 10.853], [9.744, 9.776, 9.866], [0.482, 1.139, 10.848], [3.296, 7.754, 7.682], [2.926, 1.389, 6.556], [8.011, 1.134, 6.817], [9.952, 9.56, 12.493], [4.77, 2.783, 11.214], [10.473, 7.84, 5.52], [5.292, 7.533, 5.785], [9.605, 1.288, 6.789], [10.063, 10.273, 6.407], [5.306, 0.426, 9.476], [0.107, 3.94, 6.069], [7.954, 8.522, 5.93], [10.096, 2.412, 5.681], [6.065, 8.359, 11.255], [3.028, 7.582, 17.406], [0.458, 9.301, 20.209], [1.934, 4.085, 22.106], [8.653, 0.583, 23.488], [9.726, 10.468, 15.798], [4.652, 7.589, 21.912], [3.407, 0.586, 23.497], [6.068, 2.335, 22.387], [3.14, 4.166, 18.015], [1.796, 9.225, 18.058], [4.126, 0.461, 19.92], [9.904, 4.088, 21.901], [10.397, 10.14, 17.79], [9.903, 0.586, 21.905], [4.703, 2.339, 23.864], [8.128, 10.433, 19.49], [4.652, 0.589, 21.909], [0.82, 5.836, 22.387], [2.974, 9.884, 16.548], [5.559, 7.483, 17.867], [8.256, 7.583, 18.957], [9.902, 7.587, 21.902], [1.933, 7.588, 22.107], [5.454, 0.402, 15.434], [9.951, 2.338, 23.862], [7.511, 9.336, 23.911], [7.51, 5.831, 23.916], [7.12, 1.408, 18.705], [6.068, 9.336, 22.389], [0.714, 2.343, 20.113], [9.582, 4.221, 15.432], [2.26, 2.336, 23.923], [9.987, 7.539, 19.767], [9.953, 0.554, 19.604], [5.914, 5.964, 20.247], [2.261, 9.336, 23.922], [0.769, 7.359, 18.212], [3.405, 7.586, 23.499], [7.182, 0.585, 22.096], [4.653, 4.093, 21.912], [1.932, 0.586, 22.109], [3.441, 2.529, 19.858], [0.82, 2.335, 22.391], [8.87, 2.308, 19.127], [7.188, 6.102, 18.183], [5.662, 4.595, 18.114], [9.952, 9.332, 23.862], [8.656, 7.582, 23.488], [9.921, 4.04, 19.758], [7.509, 2.333, 23.91], [4.62, 3.742, 16.568], [4.605, 7.65, 19.805], [0.819, 9.335, 22.39], [1.873, 5.847, 17.273], [7.183, 4.086, 22.097], [5.57, 9.393, 20.349], [5.196, 0.394, 18.187], [3.352, 6.029, 19.78], [7.179, 7.584, 22.104], [3.405, 4.085, 23.498], [9.951, 5.833, 23.859], [8.656, 4.083, 23.486], [0.781, 4.312, 18.277], [4.381, 3.427, 14.618], [4.702, 5.836, 23.873], [1.179, 6.469, 15.539], [2.259, 5.836, 23.918], [4.466, 4.42, 19.772], [0.3, 5.818, 20.362], [7.923, 0.696, 16.683], [4.704, 9.338, 23.868], [6.065, 5.833, 22.395], [4.242, 0.495, 16.682], [3.863, 5.635, 16.161], [8.403, 5.41, 14.817], [7.34, 1.812, 14.258], [4.712, 8.11, 12.141], [3.436, 5.785, 13.239], [2.894, 4.032, 13.651], [4.502, 7.244, 16.479], [2.737, 8.29, 14.288], [10.339, 1.517, 14.742], [7.447, 3.086, 13.077], [1.871, 3.83, 15.386], [8.844, 6.568, 13.539], [4.512, 1.329, 10.554], [4.056, 7.423, 13.581], [2.206, 0.665, 18.827], [3.164, 9.094, 19.61], [1.138, 3.452, 12.933], [8.37, 4.876, 19.075], [5.969, 2.126, 20.177], [3.476, 2.068, 16.946], [0.322, 2.983, 15.545], [9.035, 3.193, 12.386], [0.644, 2.103, 17.093], [1.992, 2.589, 18.447]]}, "structure_after_r2SCAN": {"cell_angstrom": [10.5, 10.5, 29.0], "elements": "Si Si O O Si O Si O Si Si O O O O O O Si O O Si O O Si O O O O O Si O O O O Si O O Si Si O O Si O Si Si O O Si Si O O O O O O Si O O O O O O O Si O O Si O Si Si O O Si O O O Hf Hf O Hf Hf O Hf Hf O O O O O O Hf O O O O O O O O O Hf Hf O O O Hf Hf O O O Hf O O O O Hf O Hf O O Hf Hf O Hf Hf Hf Hf O O O O O Hf O Hf O O O O O Hf O O O Hf Ge O Ge O O O Ta Ge O O Ge O O O Ge O O O O O O Ge O O Ta", "tags": "1010111100011110001000011011000000011001111000111010100111000110000100011122122211121221221112212221211211121222212111221211212111222211212111221111111111111111111111111", "positions_angstrom": [[10.368, 4.018, 11.564], [3.743, 7.962, 6.117], [0.736, 7.383, 12.923], [6.683, 7.696, 8.012], [9.831, 6.98, 12.242], [1.255, 7.846, 9.44], [8.263, 9.876, 12.706], [2.73, 5.636, 9.196], [7.82, 4.75, 7.17], [2.595, 2.684, 7.447], [5.491, 1.182, 6.284], [6.338, 2.948, 16.458], [7.265, 4.878, 13.463], [6.329, 2.92, 11.652], [6.055, 9.629, 10.076], [7.615, 5.301, 8.689], [2.109, 6.927, 8.427], [10.08, 1.79, 8.283], [6.287, 6.951, 10.411], [6.416, 6.373, 8.897], [4.412, 10.348, 8.246], [3.906, 3.559, 7.766], [4.159, 0.345, 6.709], [8.24, 0.568, 11.524], [8.127, 10.094, 14.272], [9.396, 4.462, 7.007], [3.655, 2.862, 12.315], [5.211, 8.08, 14.584], [6.806, 7.455, 6.4], [1.114, 6.364, 7.295], [6.284, 1.548, 8.78], [2.072, 2.208, 8.883], [2.573, 7.153, 5.265], [4.028, 4.717, 8.887], [5.128, 5.672, 8.234], [0.157, 3.761, 9.978], [10.21, 8.366, 9.502], [6.64, 1.864, 7.214], [7.368, 5.939, 6.145], [9.721, 5.47, 11.761], [1.176, 7.961, 14.394], [7.597, 6.186, 16.011], [9.826, 0.254, 11.134], [9.496, 8.738, 6.472], [3.752, 9.564, 5.817], [1.523, 3.654, 6.773], [6.777, 1.724, 15.435], [0.562, 2.279, 9.472], [4.526, 4.018, 10.23], [0.493, 5.216, 5.077], [7.243, 8.722, 12.198], [6.892, 3.44, 6.937], [0.329, 9.152, 15.09], [9.544, 8.254, 8.034], [1.056, 6.641, 5.703], [9.502, 7.68, 10.79], [10.066, 9.937, 9.768], [0.388, 1.444, 10.875], [3.296, 7.754, 7.682], [2.926, 1.389, 6.556], [8.011, 1.134, 6.817], [9.929, 9.74, 12.432], [4.798, 2.74, 11.19], [10.473, 7.84, 5.52], [5.292, 7.533, 5.785], [9.605, 1.288, 6.789], [10.063, 10.273, 6.407], [5.333, 0.416, 9.448], [0.107, 3.94, 6.069], [7.954, 8.522, 5.93], [10.096, 2.412, 5.681], [6.076, 8.408, 11.125], [3.191, 8.326, 17.138], [0.403, 9.914, 19.894], [1.89, 4.687, 21.774], [8.61, 1.186, 23.156], [9.619, 10.667, 15.506], [4.608, 8.191, 21.581], [3.363, 1.188, 23.166], [6.024, 2.937, 22.056], [3.202, 4.675, 17.739], [1.805, 9.844, 17.769], [4.084, 1.062, 19.611], [9.861, 4.69, 21.57], [10.383, 10.658, 17.458], [9.86, 1.189, 21.574], [4.659, 2.941, 23.532], [8.133, 11.027, 19.204], [4.609, 1.192, 21.578], [0.777, 6.438, 22.056], [2.754, 10.59, 16.145], [5.671, 8.04, 17.564], [8.385, 8.142, 18.363], [9.858, 8.189, 21.571], [1.889, 8.19, 21.776], [5.384, 0.903, 15.133], [9.907, 2.94, 23.53], [7.467, 9.939, 23.58], [7.467, 6.434, 23.585], [7.095, 1.966, 18.386], [6.024, 9.938, 22.058], [0.669, 2.923, 19.822], [9.604, 4.492, 15.05], [2.217, 2.938, 23.591], [9.972, 8.128, 19.436], [9.942, 1.16, 19.247], [5.836, 6.583, 19.926], [2.218, 9.938, 23.59], [0.88, 7.997, 18.008], [3.362, 8.188, 23.168], [7.139, 1.188, 21.764], [4.609, 4.695, 21.58], [1.889, 1.188, 21.778], [3.396, 3.116, 19.626], [0.776, 2.938, 22.06], [8.822, 2.933, 18.738], [7.203, 6.612, 17.921], [5.754, 5.016, 17.909], [9.908, 9.934, 23.53], [8.613, 8.184, 23.157], [9.907, 4.632, 19.46], [7.466, 2.935, 23.579], [4.711, 4.263, 16.294], [4.599, 8.29, 19.439], [0.776, 9.937, 22.059], [2.092, 6.468, 17.309], [7.139, 4.688, 21.766], [5.57, 9.984, 20.006], [5.106, 0.908, 17.862], [3.321, 6.626, 19.25], [7.136, 8.186, 21.772], [3.362, 4.688, 23.167], [9.908, 6.435, 23.527], [8.612, 4.685, 23.155], [0.848, 4.906, 18.052], [4.536, 4.058, 14.382], [4.659, 6.439, 23.542], [1.31, 6.772, 15.497], [2.216, 6.438, 23.587], [4.478, 4.966, 19.458], [0.326, 6.417, 20.034], [7.863, 1.033, 16.447], [4.661, 9.94, 23.536], [6.022, 6.436, 22.063], [4.148, 1.039, 16.352], [3.955, 6.199, 16.07], [8.38, 5.674, 14.556], [7.451, 2.184, 14.081], [4.63, 8.373, 11.867], [3.447, 6.078, 12.941], [2.946, 4.291, 13.326], [4.594, 7.819, 16.186], [2.662, 8.569, 14.038], [10.365, 1.724, 14.572], [7.572, 3.305, 12.775], [1.892, 3.949, 14.914], [8.861, 7.057, 13.578], [4.548, 1.265, 10.571], [3.983, 7.715, 13.32], [2.181, 1.251, 18.567], [3.125, 9.695, 19.378], [1.26, 4.005, 12.379], [8.312, 5.583, 19.11], [5.917, 2.708, 19.842], [3.496, 2.647, 16.673], [0.314, 3.255, 15.262], [9.176, 3.045, 12.138], [0.626, 2.672, 16.906], [1.993, 3.176, 18.17]]}, "run_times": ["melt and quench of 2 cells with the learned potential PET-MAD, 64 runs (169 atoms): 2,138 to 6,758 s each on 4 vCPUs (AMD EPYC, Intel Xeon).", "r²SCAN relaxation, 127 runs (169 atoms): 109 to 902 s each on 16 vCPUs (AMD EPYC, Intel Xeon).", "HSE06 single point, 4 runs (169 atoms): 449 to 876 s each on 16 vCPUs (AMD EPYC, Intel Xeon)."]}